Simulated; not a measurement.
{"formula": "La8PdAs3Te4", "space_group": "R-3m", "property": "Bader charges", "method": {"name": "r²SCAN+rVV10, with Bader's analysis of the density", "program": "our DFT code", "known_error": "In our tests on over 100 crystals, our DFT code's and VASP's mean charges of an element differed by 0.01 e in the median, and by about 0.3 e at most, in perchlorates, where our DFT code's match a calculation with all the electrons."}, "notes": ["Sites are numbered by element in the order of the structure's list, and are given only where an element's atoms differ by 0.05 e or more.", "A Bader charge is not an oxidation state: in a salt it's usually smaller, and in an alloy it also counts how the atoms share the space.", "Our own script averages the atoms' charges, and gives any maximum of the density on a bond between two like atoms of a non-metal or metalloid to those atoms.", "Electrons between the atoms, as in an electride, count as an atom's unless the density has a maximum there.", "The values leave out spin–orbit coupling."], "caution": "The crystal's structure or ground state is in some doubt; see the notes after the results.", "structure": {"cell": {"a": 8.87, "c": 22.16}, "sites": [["La", "6c", 0, 0, 0.2585], ["La", "18h", 0.1677, 0.8323, 0.5922], ["Pd", "3a", 0, 0, 0], ["As", "9e", 0.5, 0, 0], ["Te", "3b", 0, 0, 0.5], ["Te", "9d", 0.5, 0, 0.5]], "relaxed_in": "r²SCAN+rVV10", "starting_structure": "a calculated one from the Alexandria database"}, "values": {"mean_charges_e": {"La": 1.57, "Pd": -1.78, "As": -1.8, "Te": -1.35}, "charges_of_unlike_sites_e": {"Te1": -1.31, "Te2": -1.36}, "mean_basin_volumes_Å3": {"La": 23.9, "Pd": 35.4, "As": 35.7, "Te": 42.4}}, "ground_state": {"method": "r²SCAN+rVV10", "program": "our DFT code", "energy_above_hull_meV_per_atom": 40, "magnetic_order": "ferromagnetic", "kind_of_order_is_decided_in_this_method": false}, "notes_on_the_results": {"notes": ["The remaining notes are on the crystal's structure and ground state.", "The magnetic order is undecided, since the lowest states are too close to rank with confidence. DFT often gives a metal weak moments that the real one lacks, so this one's may not be real."]}, "run_times": {"this_property": ["Our DFT code, r²SCAN+rVV10 single point with Bader charges (16 atoms, 432 k-points, spin-polarised): 2.5 min on 16 vCPUs (Intel Xeon)."]}}